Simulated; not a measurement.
{"formula": "Mg2AuGa8", "space_group": "P4/mmm", "property": "electric field gradients and quadrupole couplings", "method": {"name": "r²SCAN", "program": "dft", "known_error": "In our tests on 74 crystals, 83 quadrupole couplings of various elements lay typically 10% from the measured ones, and within 25% four times in five, though small ones can be far off."}, "notes": ["Spin–orbit coupling is left out, which can move the gradients at and beside Au. In our tests it moved some heavy elements' by next to nothing, and Bi's in Bi₂Se₃ by over half."], "caution": "Some of these results are doubtful; see the notes after them.", "values": {"sites": null}, "structure": {"cell": {"a": 4.183, "c": 11.449}, "sites": [["Mg", "2g", 0, 0, 0.3268], ["Au", "1a", 0, 0, 0], ["Ga", "2e", 0, 0.5, 0.5], ["Ga", "2h", 0.5, 0.5, 0.3071], ["Ga", "4i", 0, 0.5, 0.1431]], "relaxed_in": "r²SCAN", "starting_structure": "a calculated one from the Alexandria database"}, "ground_state": {"method": "r²SCAN", "program": "dft", "energy_above_hull_meV_per_atom": 119, "magnetic_order": "none"}, "notes_on_the_results": {"notes": ["The gradients are for atoms at rest. Vzz is the tensor's principal value of largest size, in 10²¹ V/m², and η its asymmetry. C_Q is the size of eQVzz/h, for ¹⁹⁷Au, which has spin 3/2 and Q = +547 mb (Stone, IAEA, INDC(NDS)-0833, 2021). A site's number counts its element's sites in the structure's order. None is given as a value, since a gradient at Au didn't settle.", "The gradient at Au didn't settle, since its Vzz of about −0.49 changes by 0.25 on a coarser mesh of k-points.", "Vzz at other sites: Mg +0.39, Ga1 +3.86 (with η = 0.84, so of unsure sign), Ga2 +1.75, Ga3 +3.97.", "At another element's site that isn't called unsure, a coarser mesh of k-points may change the gradient by up to a quarter, or by 0.04 × 10²¹ V/m² where it is small."]}, "run_times": {"this_property": ["r²SCAN single point with electric field gradients (11 atoms, 968 k-points, 800 eV cutoff): 29 s on 16 vCPUs (AMD EPYC).", "r²SCAN single point with electric field gradients (11 atoms, 432 k-points, 800 eV cutoff): 58 s on 4 vCPUs (AMD EPYC).", "Together these used 12 vCPU-minutes."]}}